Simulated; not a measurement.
{"formula": "ZnSeO3", "space_group": "Pnma", "property": "electronic permittivity and Born charges", "method": {"name": "HSE06 perturbation theory, with the ions held, on the structure from r²SCAN", "program": "dft", "known_error": "In our tests of HSE06 on 19 crystals without moments, the electronic permittivity was typically 2% from the measured one, and at worst 35% too low."}, "notes": ["Those differ slightly, which adds to the error of any difference between the runs, and can by itself fail a check.", "The indices and the reflectance, at normal incidence, hold well below the gap and above the vibrations, and the polarisability is by Clausius and Mossotti's relation. A single permittivity is a mean over directions, and the single index and the reflectance follow from the mean electronic permittivity. The principal indices are listed lowest first, and the birefringence is their spread.", "Tensors have x along a and y in the plane of a and b, and a Born tensor is that of the atom at its site's listed position, with a row for each direction of the field. An element's sites are numbered in the structure's order.", "The structure's stability wasn't tested in HSE06.", "The remaining notes are on the crystal's structure and ground state.", "A real form can lie above another if it is made at high pressure or temperature. DFT can also misrank two forms, as r²SCAN puts rutile above anatase, and hcp Co above bcc.", "The gap in r²SCAN is typically 20 to 30% too narrow, by our tests."], "caution": "Some of these results are doubtful; see the notes after them.", "structure": {"cell": {"a": 5.929, "b": 7.661, "c": 5.046}, "sites": [["Zn", "4a", 0, 0, 0], ["Se", "4c", 0.0271, 0.25, 0.484], ["O", "4c", 0.0743, 0.25, 0.8203], ["O", "8d", 0.1878, 0.0777, 0.3679]], "relaxed_in": "r²SCAN", "starting_structure": "a calculated one from the Materials Project"}, "values": {"electronic_permittivity": 3.93, "refractive_index": 1.98, "principal_refractive_indices": [1.895, 2.014, 2.037], "birefringence": 0.141, "reflectance_below_the_gap": 0.109, "electronic_polarisability_Å3_per_formula_unit": 6.76, "electronic_permittivity_tensor": [[3.59, 0, 0], [0, 4.15, 0], [0, 0, 4.06]], "born_charges_e": [{"site": "Zn", "mean": 2.61, "tensor": [[2.59, 0.13, -0.12], [-0.19, 2.57, 0.32], [0.21, -0.41, 2.67]]}, {"site": "Se", "mean": 3.09, "tensor": [[2.33, 0, -0.44], [0, 3.6, 0], [-0.42, 0, 3.32]]}, {"site": "O1", "mean": -1.89, "tensor": [[-1.2, 0, 0.2], [0, -1.65, 0], [-0.35, 0, -2.81]]}, {"site": "O2", "mean": -1.9, "tensor": [[-1.86, 0.23, 0.01], [0.81, -2.26, -0.32], [0.26, -0.47, -1.59]]}]}, "ground_state": {"method": "r²SCAN", "program": "dft", "energy_above_hull_meV_per_atom": 44, "magnetic_order": "none"}, "notes_on_the_results": {"notes": ["The field's k-mesh was a little too coarse. So HSE06's response is corrected by two thirds of the change that r²SCAN shows from that mesh to a converged one, since HSE06's electronic permittivity changed by about that share in our tests. Uncorrected, the mean electronic permittivity is 3.90.", "The remaining notes are on the crystal's structure and ground state.", "The crystal lies 44 meV per atom above another structure of this formula, a measured one (COD 9017370) in space group Pbca."]}, "run_times": {"this_property": ["HSE06 single point (20 atoms, 12 k-points): 13 s on 16 vCPUs (AMD EPYC).", "HSE06 DFPT permittivity and Born charges with their ground state (20 atoms, 12 k-points): 9.0 min on 16 vCPUs (AMD EPYC).", "r²SCAN DFPT permittivity and Born charges with their ground state (20 atoms, 12 k-points): 1.7 min on 4 vCPUs (AMD EPYC).", "r²SCAN DFPT permittivity and Born charges with their ground state (20 atoms, 54 k-points, further k-points of its own for the field's response): 12 s on 16 vCPUs (AMD EPYC).", "Together these used 2.6 vCPU-hours."]}}